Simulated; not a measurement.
{"formula": "Ta4Cr2Ge3C3", "space_group": "C2/c", "property": "relaxed structure and formation energy", "method": {"name": "r²SCAN", "program": "dft", "known_error": "On magnetic metals in our tests, it missed measured formation enthalpies by 0.08 eV per atom and volumes by 2% on average. Its competing phases and elements may have used any of our builds. Put on one zero, their energies agreed within 0.13 meV per atom in nine of ten, but about one magnetic run in fifty ended in another state."}, "notes": ["A learned potential took the relaxation's first steps, and DFT finished it. No distortion of lower symmetry was looked for, except any that an order of spins or orbitals brings, so the crystal may be unstable against one.", "The values with spin–orbit coupling rest on a further run, with no atom moved and the spins started along c. All the others leave it out.", "The hull is built from a list of measured and predicted phases of these elements, in the same method. Most of those were relaxed by a learned potential and then loosely by DFT, which in a few left the potential's cell as it was.", "In our tests the cohesive energies of 22 transition metals missed by 0.4 eV per atom on average, and a compound carries its elements' errors in proportion.", "The states at the Fermi level are averaged over about 0.1 eV.", "A label such as Ta1 counts that element's sites, in the structure's order.", "Our list of phases has no other structure of this formula, so none was compared.", "r²SCAN puts the magnetic metals Cr, Fe and Co too low in energy beside many of their compounds, so one that has been made can seem unstable, most of all where that element is among its competing phases. In our tests, the formation energies of CoSb, Co₂P, Zr₂Co, HfCo₂, FeGe, FeSi and Cr₃Si lay about 0.1 to 0.2 eV per atom above measured ones, but those of Pt's alloys with Cr or Fe (CrPt₃, FePt, FePt₃ and Fe₃Pt) lay about as far below.", "r²SCAN can give a metal moments that are too large, or that the real one lacks, and can choose the wrong order."], "values": {"formation_energy_eV_per_atom": -0.354, "energy_above_hull_meV_per_atom": 68, "cohesive_energy_eV_per_atom": 6.46, "band_gap_eV": 0.0, "states_at_fermi_level_per_eV_per_atom": 0.44, "unenhanced_sommerfeld_coefficient_mJ_per_K2_per_mol_of_atoms": 1.03, "density_g_per_cm3": 11.2, "volume_Å3_per_atom": 13.37, "magnetic_order": "antiferromagnetic", "kind_of_order_is_decided_in_this_method": true, "net_moment_μB_per_formula_unit": 0.0, "formation_energy_with_spin_orbit_eV_per_atom": -0.353, "band_gap_with_spin_orbit_eV": 0.0, "states_at_fermi_level_with_spin_orbit_per_eV_per_atom": 0.43, "dimensions_of_bonding": 3, "is_polar": false, "nearest_neighbours_Å": {"Cr–C": 2.1, "Ta–C": 2.15, "Cr–Ge": 2.59}, "neighbours": {"Ta1 and Ta2": "3 C at 2.15 to 2.20 Å, 3 Ge at 2.69 to 2.72 Å, 4 Cr at 2.88 to 3.20 Å and 5 Ta at 2.98 to 3.19 Å", "Cr": "3 C (2 at 2.10 and 1 at 2.15 Å), 3 Ge (1 at 2.59 and 2 at 2.62 Å), 1 Cr at 2.76 Å and 8 Ta at 2.88 to 3.20 Å", "Ge1 and Ge2": "2 Cr at 2.59 to 2.62 Å, 4 Ta at 2.69 to 2.72 Å and 2 Ge at 2.87 Å", "C1": "2 Cr at 2.15 Å and 4 Ta at 2.16 Å [CCr₂Ta₄ octahedron, angles 84 to 96°]", "C2": "2 Cr at 2.10 Å and 4 Ta at 2.15 to 2.20 Å [CCr₂Ta₄ octahedron, angles 82 to 96°]"}, "lowest_mixture_of_other_formulas": [{"formula": "Ta6C5", "space_group": "P3_112", "share_of_atoms": 0.542, "formation_energy_eV_per_atom": -0.718, "structure_is_by_analogy": true}, {"formula": "Cr5Ge3", "space_group": "I4/mcm", "share_of_atoms": 0.267, "formation_energy_eV_per_atom": -0.012, "structure_is_from": "the Materials Project"}, {"formula": "Ge", "share_of_atoms": 0.127}, {"formula": "Ta10Ge6C", "space_group": "P-31m", "share_of_atoms": 0.064, "formation_energy_eV_per_atom": -0.458, "structure_is_by_analogy": true}], "energy_above_that_mixture_meV_per_atom": 68}, "structure": {"cell": {"a": 9.488, "b": 5.479, "c": 12.738, "beta": 104.33}, "sites": [["Ta", "8f", 0.1149, 0.0881, 0.0947], ["Ta", "8f", 0.2212, 0.0806, 0.405], ["Cr", "8f", 0.0508, 0.4194, 0.9134], ["Ge", "4e", 0, 0.8853, 0.25], ["Ge", "8f", 0.1515, 0.4311, 0.2505], ["C", "4c", 0.25, 0.25, 0], ["C", "8f", 0.0836, 0.2509, 0.4997]], "relaxed_in": "r²SCAN", "before_relaxation": {"source": "a calculated one from the Open Quantum Materials Database", "space_group": "C2/c", "cell": {"a": 9.51, "b": 5.471, "c": 12.694, "beta": 104.39}, "sites": [["Ta", "8f", 0.1149, 0.087, 0.0957], ["Ta", "8f", 0.2198, 0.0816, 0.4042], ["Cr", "8f", 0.0536, 0.4193, 0.9193], ["Ge", "4e", 0, 0.8787, 0.25], ["Ge", "8f", 0.1474, 0.4367, 0.2505], ["C", "4c", 0.25, 0.25, 0], ["C", "8f", 0.0827, 0.2522, 0.5]]}}, "notes_on_the_results": {"notes": ["Through its 3 C, each Ta shares edges with 2 Ta and 1 Cr, and corners with 5 Ta (Ta–C–Ta 92 to 180°) and 4 Cr. Through its 3 C, Cr shares edges with 2 Ta and 1 Cr, and corners with 8 Ta and 1 Cr (Cr–C–Cr 180°). That count leaves out Ge.", "The formation energy is relative to bcc Ta, antiferromagnetic bcc Cr, diamond Ge and graphite."]}, "run_times": {"relaxation_and_ground_state": ["The learned potential PET-OMat, first guess at the structure, which DFT may not use (24 atoms): 8 s on 4 vCPUs (AMD EPYC).", "r²SCAN single point, 15 runs: from 10 s (24 atoms, 120 k-points, light settings) to 2.1 min (48 atoms, 60 k-points, spin-polarised, light settings) on 16 vCPUs, summing to 14 min.", "r²SCAN relaxation, 4 runs: from 41 s (24 atoms, 144 k-points, 7 steps) to 2.2 min (48 atoms, 60 k-points, spin-polarised, 6 steps) on 16 vCPUs (Intel Xeon), summing to 6.6 min.", "r²SCAN single point with band energies (48 atoms, 144 k-points, bands at 121 k-points, spin-polarised): 3.5 min on 16 vCPUs (Intel Xeon).", "r²SCAN single point with density of states (48 atoms, 36 k-points, 288-point k-mesh for the density of states, spin-polarised): 2.0 min on 16 vCPUs (Intel Xeon).", "r²SCAN+SOC single point with density of states (48 atoms, 36 k-points, 288-point k-mesh for the density of states): 4.7 min on 16 vCPUs (AMD EPYC).", "Together these used 8.1 vCPU-hours."]}}